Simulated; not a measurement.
{"material": "amorphous Al₃₉Hf₃₇Nb₂₄ oxide", "nominal_atomic_percent": {"Al": 13.33, "Hf": 12.65, "Nb": 8.21, "O": 65.81}, "how_its_cells_were_made": "The learned potential PET-MAD-S 1.6 cooled 6 melts of about 102 atoms (starting temperature 3900 to 4500 K) at 85 to 99 K/ps, with its pressure corrected to DFT's, to 45% of their starting temperature, and then to 300 K in a few ps. VASP, in r²SCAN+rVV10 without spin, then relaxed each glass's atoms and volume at 0 K. Springs kept the hot anions from pairing. So fast a quench leaves more disorder than a real glass has, and the composition may really crystallise or unmix.", "cell": "Number 2 of 6. One cell's values scatter about the glass's.", "atoms_in_the_cell": {"Al": 13, "Hf": 13, "Nb": 9, "O": 68}, "structure": {"method": "A learned potential's quench, last relaxed in r²SCAN+rVV10 by our DFT code.", "cubic_cell_side_angstrom": 10.791, "positions_angstrom": {"Al": [[5.28, 7.97, 6.06], [9.48, 7.71, 10.31], [1.13, 6.52, 8.16], [4.35, 9.78, 8.73], [7.65, 2.65, 2.28], [2.08, 1.39, 6.49], [3.54, 10.02, 6.23], [9.71, 2.07, 10.64], [4.16, 4.99, 7.26], [4.76, 7.09, 2.83], [6.1, 0.88, 4.78], [8.21, 10.4, 9.69], [6.25, 4.65, 9.33]], "Hf": [[0.96, 9.32, 1.19], [5.3, 1.68, 0.17], [7.04, 5.66, 6.56], [6.42, 9.38, 1.03], [8.19, 2.86, 5.5], [9.37, 0.2, 2.85], [2.22, 5.35, 1.79], [0.42, 9.16, 5.5], [5.15, 2.12, 7.74], [7.53, 8.36, 4.13], [0.9, 10.49, 8.93], [1.86, 1.63, 1.21], [2.02, 3.34, 9.34]], "Nb": [[4.89, 4.07, 3.9], [2.34, 6.56, 5.37], [0.72, 3.61, 4.13], [3.84, 10.28, 2.91], [7.5, 5.81, 1.7], [3.75, 6.85, 10.13], [10.41, 7.02, 2.76], [9.46, 4.81, 8.54], [8.69, 10.45, 6.46]], "O": [[6.71, 5.31, 0.16], [0.37, 5.31, 2.82], [2.64, 5.93, 7.25], [5.02, 0.09, 1.42], [5.84, 4.16, 7.48], [1.08, 5.12, 5.19], [1.38, 1.56, 8.13], [1.64, 2.48, 5.24], [0.61, 2.52, 10.58], [0.9, 7.5, 6.68], [9.07, 3.49, 9.73], [6.85, 4.37, 5.03], [6.53, 1.74, 6.31], [10.16, 0.07, 4.59], [1.13, 7.27, 1.43], [5.14, 2.3, 4.2], [9.1, 1.47, 6.61], [2.29, 4.91, 10.64], [10.06, 8.99, 2.36], [4.74, 8.51, 9.96], [5.16, 6.43, 6.85], [5.01, 9.37, 7.13], [0.62, 4.68, 8.38], [3.59, 4.09, 2.6], [8.22, 4.28, 2.44], [3.91, 6.5, 1.16], [3.14, 6.51, 3.55], [6.84, 7.62, 2.05], [2.66, 9.82, 8.16], [3.8, 1.04, 6.67], [10.77, 8.95, 10.2], [9.78, 3.08, 4.3], [8.91, 4.41, 6.75], [9.69, 0.57, 9.73], [3.33, 8.24, 5.65], [5.8, 5.55, 2.9], [3.91, 4.76, 5.39], [10.5, 9.94, 7.32], [9.22, 8.76, 5.39], [2.22, 9.42, 2.81], [2.12, 7.29, 9.44], [7.59, 9.95, 2.59], [5.55, 7.87, 4.29], [1.9, 10.56, 5.7], [1.3, 3.22, 2.34], [8.71, 6.75, 3.57], [4.65, 5.52, 9.2], [8.06, 8.78, 10.44], [7.16, 7.56, 6.04], [4.67, 8.71, 2.04], [0.77, 7.57, 4.22], [7.78, 10.15, 8.02], [7.22, 10.25, 5.17], [0.31, 0.44, 1.83], [4.89, 0.61, 9.11], [8.94, 1.81, 1.43], [4.65, 10.5, 4.62], [1.94, 10.64, 10.76], [3.3, 2.32, 10.68], [3.12, 1.17, 2.65], [6.08, 2.75, 1.62], [9.23, 6.63, 0.95], [10.09, 6.65, 8.97], [7.66, 1.66, 3.8], [7.64, 5.62, 8.59], [6.06, 2.9, 9.54], [6.97, 0.3, 10.72], [3.48, 3.4, 7.92]]}}, "density": {"method": "The volume that VASP's r²SCAN+rVV10 gave after the learned potential's quench.", "known_error": "It was 4% from the measured density (root mean square) in 45 oxide glasses and dense films.", "g_per_cm3": 6.07}, "thermal_conductivity": {"method": "Calculated by the harmonic theory of Allen and Feldman, in r²SCAN+rVV10 without spin, by our plane-wave PAW DFT code. That relaxed the cell's atoms again at its volume, to 0.003 eV/Å, and found its force constants by perturbation theory, at 500 eV and Γ. They were interpolated to 4×4×4 wavevectors, with the long-ranged forces of the Born charges. A mode's diffusivity sums its couplings to the others by the heat flux, and we gave that sum's delta function a Gaussian's standard deviation of 1.2 meV, which is four spacings of the lower half of the modes. The modes have Bose–Einstein statistics, and the structure is frozen at every temperature. Anharmonicity, the long free paths of sound waves, any electrons' heat and a film's interfaces are left out.", "known_error": "It usually reads low, and it failed its check on films. For about 55 bulk oxide glasses at room temperature, it gave a median 0.8 of the measured value, and 0.65 to 1.1 for eight in ten. About a quarter of those were measured as diffusivities, which we multiplied by our own heat capacities. For 19 oxide and nitride films the median was 0.8 too, but that range was 0.5 to 1.6, and it predicted the changes between one laboratory's films no better than assuming none. In–Zn and In–Ga–Zn oxides read 0.45 to 0.75, and no oxide of Hf or Zr could be checked. Other temperatures are nearly unchecked, and the cold values can be much lower still, as Si₃N₄'s was at 100 K.", "at_300_k_w_per_m_k": 0.836, "along_x_y_and_z_at_300_k_w_per_m_k": [0.828, 0.88, 0.799], "by_temperature_w_per_m_k": {"100 K": 0.362, "150 K": 0.53, "200 K": 0.661, "250 K": 0.761, "300 K": 0.836, "400 K": 0.933, "500 K": 0.989, "600 K": 1.02}}, "dielectric_response": {"method": "Perturbation theory in r²SCAN+rVV10 by our DFT code, on a shifted 2×2×2 mesh, with the ions' part from the harmonic modes at Γ. One soft mode can dominate that part in a cell.", "known_error": "These weren't themselves checked against measurements. In 356 oxide cells both constants were a median 2% above those of a method in VASP, whose static constant erred by about 25% against measured oxides. That one was 1.6 to 1.8 times too high for five of nine films with much La or Zr, and only 0.4 to 0.6 of the four highest measured constants, those of Nb₂O₅, SrTa₂O₆, LaLuO₃ and a bismuth borate.", "electronic_dielectric_constant": 3.96, "static_dielectric_constant": 16.3, "mean_born_charges_e": {"Al": 3.2, "Hf": 5.01, "Nb": 5.44, "O": -2.29}}, "run_times": ["r²SCAN+rVV10 relaxation, perturbation theory with a field and Allen–Feldman sums in our DFT code (103 atoms): 593 s on 16 vCPUs (AMD EPYC)."]}